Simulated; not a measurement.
{"formula": "RbV3O6(SeO3)2", "space_group": "P6_3", "property": "Bader charges", "method": {"name": "r²SCAN, with Bader's analysis of the density", "program": "our DFT code", "known_error": "In our tests on over 100 crystals, our DFT code's and VASP's mean charges of an element differed by 0.01 e in the median, and by about 0.3 e at most, in perchlorates, where our DFT code's match a calculation with all the electrons."}, "notes": ["Sites are numbered by element in the order of the structure's list, and are given only where an element's atoms differ by 0.05 e or more.", "A Bader charge is not an oxidation state: in a salt it's usually smaller, and in an alloy it also counts how the atoms share the space.", "Our own script averages the atoms' charges, and gives any maximum of the density on a bond between two like atoms of a non-metal or metalloid to those atoms.", "The remaining notes are on the crystal's structure and ground state.", "In a chromate or an alkali metal's vanadate, the gap in r²SCAN can be too wide, as four were by 15 to 23% in our tests."], "values": {"mean_charges_e": {"Rb": 0.92, "V": 2.32, "Se": 2.15, "O": -1.02}, "charges_of_unlike_sites_e": {"Se1": 2.18, "Se2": 2.12, "O1": -0.92, "O2": -1.09, "O3": -0.94, "O4": -1.11}, "mean_basin_volumes_Å3": {"Rb": 27.6, "V": 6.5, "Se": 15.7, "O": 14.3}}, "structure": {"cell": {"a": 7.095, "c": 11.555}, "sites": [["Rb", "2b", "1/3", "2/3", 0.0123], ["V", "6c", 0.122, 0.3334, 0.6868], ["Se", "2a", 0, 0, 0.4075], ["Se", "2b", "1/3", "2/3", 0.4622], ["O", "6c", 0.0811, 0.5386, 0.7129], ["O", "6c", 0.1183, 0.8668, 0.8434], ["O", "6c", 0.1228, 0.8705, 0.1547], ["O", "6c", 0.199, 0.7832, 0.525]], "relaxed_in": "r²SCAN", "starting_structure": "a measured one from the Crystallography Open Database"}, "ground_state": {"method": "r²SCAN", "program": "our DFT code", "energy_above_hull_meV_per_atom": 0, "magnetic_order": "none"}, "run_times": {"this_property": ["Our DFT code, r²SCAN single point with Bader charges (36 atoms, 108 k-points): 32 s on 16 vCPUs (AMD EPYC)."]}}